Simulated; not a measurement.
{"formula": "Y2CoC4", "space_group": "Ibam", "property": "magnetic moments under pressure", "method": {"name": "r²SCAN, from cells of slightly less and more volume with the shape and atoms relaxed, at 0 K", "program": "dft", "known_error": "In our tests of r²SCAN on three strongly magnetic metals, the net moment's fall with pressure was within 12% of the measured one in two of them, but three times too small in YFe₂, and in 29 crystals whose d ln m/d ln V was 1 or more, another meta-GGA found no magnetic order in half, and typically differed by a factor of two in the rest."}, "notes": ["The remaining notes are on the crystal's structure and ground state.", "r²SCAN puts the magnetic metals Cr, Fe and Co too low in energy beside many of their compounds, so one that has been made can seem unstable, most of all where that element is among its competing phases.", "r²SCAN can give a metal moments that are too large, or that the real one lacks, and can choose the wrong order."], "structure": {"cell": {"a": 7.432, "b": 9.656, "c": 5.033}, "sites": [["Y", "8j", 0.1606, 0.3556, 0], ["Co", "4a", 0, 0, 0.25], ["C", "8j", 0.161, 0.6269, 0], ["C", "8j", 0.1678, 0.0795, 0]], "relaxed_in": "r²SCAN", "starting_structure": "a calculated one, made by putting other elements into a structure from the Materials Project or the Crystallography Open Database and relaxing it with the learned potential PET-OMat"}, "values": {"log_moment_slope_with_log_volume": 2.1, "hydrostatic_bulk_modulus_GPa": 144}, "ground_state": {"method": "r²SCAN", "program": "dft", "energy_above_hull_meV_per_atom": 30, "magnetic_order": "ferromagnetic"}, "notes_on_the_results": {"notes": ["With 2% less and more volume (steps of 0.02 in ln V), and the shape and atoms relaxed, in the same magnetic order, the pressure changes by +3.02 and −2.75 GPa, which is a bulk modulus of 144 GPa. Each 1% of volume changes a by 0.21%, b by 0.48% and c by 0.31%.", "The integral of the spin density's size, which is 0.16 μB per atom, changes by −3.92% when squeezed and by +4.49% when stretched, so d ln m/d ln V is 2.10. The net moment changes by −0.019 and +0.022 μB per formula unit."]}, "run_times": {"this_property": ["r²SCAN relaxation in a fixed cell, 6 runs (14 atoms, 576 k-points, spin-polarised): from 23 s (3 steps) to 44 s (4 steps) on 16 vCPUs, summing to 3.3 min."]}}